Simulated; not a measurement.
{"formula": "Ni2CuSi4", "space_group": "R-3m", "property": "plasma frequency and Fermi velocity", "method": {"name": "r²SCAN", "program": "The DFT code and BoltzTraP2 26.3.1", "known_error": "In our tests on 28 metals, its plasma frequencies missed the measured ones by 13% in the median and were mostly too high, most of all in the magnets Fe and FeSn, at 1.7 and 2.6 times the measured."}, "notes": ["BoltzTraP2 interpolated the bands from 256 irreducible k-points. The sums over the Fermi surface are at 300 K, without spin–orbit coupling. The plasma frequency is Drude's, unscreened. All electrons are taken to have one mean free path λ, which isn't calculated. Correlations that make electrons heavier are left out."], "values": {"plasma_frequency_eV": 6.17, "rms_fermi_velocity_1e5_m_per_s": 9.07, "resistivity_times_mean_free_path_1e-16_ohm_m2": 12.1, "lowest_plasma_frequency_eV": 3.62, "highest_plasma_frequency_eV": 7.11, "resistivity_times_mean_free_path_along_best_axis_1e-16_ohm_m2": 9.21, "resistivity_times_mean_free_path_along_worst_axis_1e-16_ohm_m2": 32.3}, "structure": {"cell": {"a": 3.695, "c": 23.415}, "sites": [["Ni", "6c", 0, 0, 0.1009], ["Cu", "3a", 0, 0, 0], ["Si", "6c", 0, 0, 0.199], ["Si", "6c", 0, 0, 0.3933]], "relaxed_in": "r²SCAN", "starting_structure": "a calculated one from the Alexandria database"}, "ground_state": {"method": "r²SCAN", "program": "dft", "energy_above_hull_meV_per_atom": 31, "magnetic_order": "none"}, "notes_on_the_results": {"notes": ["The plasma frequency is 7.11 eV in the ab plane and 3.62 along c, with a root mean square of 6.17. On their own k-mesh, these sums have 0.23 states per eV and atom at the Fermi level.", "The resistivity times λ is 9.21 × 10⁻¹⁶ Ω m² in the ab plane and 32.3 along c, with a harmonic mean of 12.1."]}, "run_times": {"this_property": ["r²SCAN single point with band energies, 2 runs (7 atoms, 578 k-points): 16 s (bands at 88 k-points) and 20 s (bands at 256 k-points) on 4 vCPUs (AMD EPYC).", "r²SCAN single point with band energies (7 atoms, 578 k-points, bands at 320 k-points): 9 s on 16 vCPUs (AMD EPYC).", "BoltzTraP2, band interpolation and Boltzmann transport, 2 runs (7 atoms, 6 bands): 16 s (88 irreducible k-points) and 18 s (256 irreducible k-points) on 4 vCPUs (AMD EPYC).", "Together these used 7.1 vCPU-minutes."]}}